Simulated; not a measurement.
{"formula": "Bi5CuS8", "space_group": "C2", "property": "lattice thermal conductivity", "of": {"temperature_K": 300}, "method": {"name": "the phonons' Boltzmann equation with three-phonon, four-phonon and isotope scattering, and wave-like tunnelling between branches, on forces from r²SCAN", "program": "The DFT code, phono3py 4.13 and FourPhonon 1.3, with our own scripts for the force constants", "known_error": "In our test of r²SCAN near 300 K on 7 crystals with such strongly damped phonons, it was typically a factor of 1.4 from the measured value, and mostly too low."}, "notes": ["The crystal is taken as perfectly ordered, and any mixing of its elements on one kind of site, as in a solid solution, would usually lower the conductivity, and greatly if their masses differ widely.", "The conductivity is a mean over directions, for the perfect lattice as it is at 0 K, whether or not that survives to this temperature.", "The force constants were fitted to the forces in 142 randomly displaced supercells, with Born charges found by perturbation theory with r²SCAN.", "The strongest bonds set the cubic forces' share, which says little of a loosely held atom.", "The carriers' medians are weighted by the heat that each mode carries, and that of the free path needn't be the product of the other two. These medians follow whichever modes still carry the heat, so more scattering can raise them.", "The carriers' speed along a direction is only its part that way, and the figures that name no direction are of the mean.", "Branches are counted from the lowest at each wavevector.", "The phonons' mesh has 450 wavevectors, and a listed mode's share of the heat is that of all its equivalent wavevectors together. The modes nearest Γ also stand for the longer waves that the mesh misses, so their shares, and those of the lowest frequencies, depend on the mesh.", "Tunnelling between branches is in the conductivity, and is left out of the shares of the heat and of the medians.", "An element's sites are numbered in the order in which the structure lists them.", "Wavevectors q are in the reciprocal axes of the conventional cell.", "The vibrations are calculated without spin–orbit coupling, which can shift them with such heavy atoms.", "The remaining notes are on the crystal's structure and ground state.", "r²SCAN puts Cu's and Ag's filled d levels too high, so such a compound's gap is typically 0.6 to 1.1 eV too narrow, and can close.", "With spin–orbit coupling a gap in r²SCAN is usually too narrow, so it needn't be nearer the real one than the gap without."], "caution": "Some of these results are doubtful; see the notes after them.", "values": {"conductivity_W_per_m_K": 1.2, "conductivity_by_axis_W_per_m_K": {"a": 1.1, "b": 1.8, "c": 0.83}, "principal_conductivities_W_per_m_K": [0.66, 1.1, 1.8], "isotopically_pure_conductivity_W_per_m_K": 1.2, "conductivity_in_100_nm_grains_W_per_m_K": 0.98, "conductivity_by_axis_within_one_100_nm_grain_W_per_m_K": {"a": 0.86, "b": 1.5, "c": 0.65}, "frequency_below_which_heat_is_carried_in_100_nm_grains_cm-1": {"50%": 31, "90%": 125}, "percent_of_heat_by_the_lowest_three_branches_in_100_nm_grains": 54, "lattice_thermal_diffusivity_mm2_per_s": 0.76, "isochoric_heat_capacity_MJ_per_m3_K": 1.58, "heat_carriers": {"median_free_path_nm": 23, "median_speed_km_per_s": 1.6, "median_lifetime_ps": 15, "percent_of_heat_capacity_that_carries_half_the_heat": 0.71}, "heat_carriers_along_the_best_direction": {"median_speed_km_per_s": 1.3, "median_lifetime_ps": 9.8, "percent_of_heat_capacity_that_carries_half_the_heat": 0.9}, "heat_carriers_along_the_worst_direction": {"median_speed_km_per_s": 0.92, "median_lifetime_ps": 21, "percent_of_heat_capacity_that_carries_half_the_heat": 0.16}, "frequency_below_which_heat_is_carried_cm-1": {"50%": 27, "90%": 92}, "percent_of_heat_by_frequency_cm-1": {"0 to 20": 35, "20 to 40": 38, "40 to 60": 11, "60 to 80": 5, "80 to 100": 2, "100 to 120": 1, "120 to 140": 2, "140 to 160": 1, "over 160": 5}, "percent_of_heat_by_branch": {"1": 28, "2": 23, "3": 10, "4": 11, "5": 5, "6": 2, "7 to 42": 21}, "modes_that_carry_the_most_heat": [{"branch": 3, "at": "q = (1/5, 0, 0)", "equivalent_wavevectors": 2, "frequency_cm-1": 18, "speed_km_per_s": 3.0, "lifetime_ps": 37, "percent_of_heat": 3.3}, {"branch": 1, "at": "q = (1/5, 0, 0)", "equivalent_wavevectors": 2, "frequency_cm-1": 10, "speed_km_per_s": 1.8, "lifetime_ps": 100, "percent_of_heat": 3.2}, {"branch": 4, "at": "q = (1/5, 0, −1/3)", "equivalent_wavevectors": 2, "frequency_cm-1": 28, "speed_km_per_s": 3.2, "lifetime_ps": 20, "percent_of_heat": 3.0}, {"branch": 1, "at": "q = (0, 1/15, 0)", "equivalent_wavevectors": 2, "frequency_cm-1": 9, "speed_km_per_s": 1.6, "lifetime_ps": 100, "percent_of_heat": 2.6}, {"branch": 1, "at": "q = (1/5, 1/15, 0)", "equivalent_wavevectors": 4, "frequency_cm-1": 12, "speed_km_per_s": 1.6, "lifetime_ps": 57, "percent_of_heat": 2.4}, {"branch": 2, "at": "q = (1/5, 1/15, 0)", "equivalent_wavevectors": 4, "frequency_cm-1": 14, "speed_km_per_s": 1.7, "lifetime_ps": 46, "percent_of_heat": 2.4}, {"branch": 3, "at": "q = (0, 1/15, 0)", "equivalent_wavevectors": 2, "frequency_cm-1": 20, "speed_km_per_s": 3.4, "lifetime_ps": 19, "percent_of_heat": 2.1}, {"branch": 4, "at": "q = (0, 0, 1/3)", "equivalent_wavevectors": 2, "frequency_cm-1": 26, "speed_km_per_s": 2.5, "lifetime_ps": 22, "percent_of_heat": 1.8}], "heat_capacity_weighted_anharmonic_linewidth_percent_of_frequency": 6.6, "cubic_forces_at_classical_thermal_displacements_percent_of_harmonic": 21, "four_phonon_percent_of_heat_carrying_phonons_scattering": 14, "tunnelling_percent_of_conductivity": 28}, "structure": {"cell": {"a": 13.155, "b": 4.054, "c": 14.283, "beta": 114.47}, "sites": [["Bi", "2a", 0, 0, 0], ["Bi", "4c", 0.1561, 0.5033, 0.8447], ["Bi", "4c", 0.2154, 0.5461, 0.3655], ["Cu", "2b", 0, 0.7221, 0.5], ["S", "4c", 0.0061, 0.9959, 0.8052], ["S", "4c", 0.1259, 1.0018, 0.4523], ["S", "4c", 0.1424, 0.5185, 0.6531], ["S", "4c", 0.1631, 0.4933, 0.0681]], "relaxed_in": "r²SCAN", "starting_structure": "a calculated one from the Materials Project"}, "ground_state": {"method": "r²SCAN", "program": "dft", "energy_above_hull_meV_per_atom": 11, "magnetic_order": "none"}, "notes_on_the_results": {"notes": ["The direction of the lowest principal value lies 13° from the normal to a and b.", "The conductivity would be 13% higher without four-phonon scattering, and unchanged in the relaxation-time approximation.", "Our own correction for the longest sound waves, which phono3py's mesh samples poorly, gives 11% of the conductivity.", "The grains' walls are taken to scatter every phonon. The conductivity in grains includes 0.34 W/(m K) of tunnelling, which was calculated again with the walls' scattering added to the modes' widths. The values by axis within one grain include tunnelling.", "Tunnelling isn't calculated again for the mean values without four-phonon scattering and with one isotope of each element, but is held at 0.33 W/(m K).", "By the fitted force constants, the lowest optical mode at Γ is 22 cm⁻¹, moving the atoms mostly along b, with 83% of its kinetic energy on Bi (49% on Bi3 and 18% on Bi1) and 14% on S; and the lowest mode of the waves that double the cell, at q = (0, 0, 1/2), is 14 cm⁻¹, moving the atoms mostly along b, with 79% of its kinetic energy on Bi (73% on Bi3) and 14% on S. Under 40 cm⁻¹ the fit can be off by tens of cm⁻¹, and can hide a weak instability. A mode can be low because its atoms are heavy, so these shares needn't show which atom is held most loosely.", "At 300 K its phonons are strongly damped. Heat then also shifts their frequencies, which is left out, and can change the value by a third or more.", "A separate calculation of its harmonic spectrum, by frozen waves, found no imaginary mode at its own wavevectors.", "The remaining notes are on the crystal's structure and ground state.", "Spin–orbit coupling takes the ground state's density of states at the Fermi level from 0.00 to 0.02 per eV per atom."]}, "run_times": {"this_property": ["Drawing of randomly displaced supercells: 2 s on 4 vCPUs (Intel Xeon).", "r²SCAN single point, 146 runs: from 9 s (42 atoms, 8 k-points) to 70 s (70 atoms, 16 k-points) on 16 vCPUs, summing to 57 min.", "r²SCAN DFPT permittivity and Born charges with their ground state (14 atoms, 135 k-points, 270-point k-mesh for the density and further k-points of its own for the field's response): 3.4 min on 16 vCPUs (Intel Xeon).", "phono3py and FourPhonon, phonon Boltzmann transport with three-phonon scattering and randomly sampled four-phonon processes, after a fit of force constants to given forces (14 atoms, 450 three-phonon q-points): 8.3 min on 16 vCPUs (AMD EPYC).", "Together these used 18 vCPU-hours."]}}